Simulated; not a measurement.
{"formula": "Na2PmYF8", "space_group": "I-4m2", "property": "band gap", "method": {"name": "HSE06, without phonons or spin–orbit coupling", "program": "our DFT code"}, "notes": ["Real 4f levels can lie within the gap, and absorb light below it.", "The remaining notes are on the crystal's structure and ground state.", "Pm is calculated as trivalent, with its 4f electrons held in the core, so their moment and levels are left out. Its PAW file is pslibrary's, regenerated with an added f projector that was set by agreement with VASP."], "values": {"band_gap_eV": 9.18, "gap_type": "direct", "valence_top_at": "Γ", "conduction_bottom_at": "Γ", "least_direct_gap_eV": 9.18}, "structure": {"cell": {"a": 5.466, "c": 10.872}, "sites": [["Na", "2a", 0, 0, 0], ["Na", "2c", 0, 0.5, 0.25], ["Pm", "2b", 0, 0, 0.5], ["Y", "2d", 0, 0.5, 0.75], ["F", "16j", 0.235, 0.2554, 0.6272]], "relaxed_in": "r²SCAN", "starting_structure": "a calculated one from the Alexandria database"}, "ground_state": {"method": "r²SCAN", "program": "our DFT code", "energy_above_hull_meV_per_atom": 28, "band_gap_eV": 7.75, "magnetic_order_without_4f_moments": "none"}, "notes_on_the_results": {"on_the_method": {"known_error": "In our tests on 19 halides to which it gave over 6 eV, HSE06 was 2 eV narrower than the measured gap on average."}}, "run_times": {"this_property": ["Our DFT code, HSE06 single point with band energies (12 atoms, 32 k-points, bands at 1 k-point): 19 s on 16 vCPUs (Intel Xeon)."]}}